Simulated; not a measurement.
{"formula": "Li4MnFe3O8", "space_group": "C2/m", "property": "relaxed structure and formation energy", "method": {"name": "r²SCAN+U (U = 1.7 eV on Mn and 2.5 eV on Fe)", "program": "dft", "known_error": "On oxides and halides with a U in our tests, it missed measured formation enthalpies by 0.03 eV per atom and volumes by 1% on average. Its competing phases and elements may have used any of our builds. Put on one zero, their energies agreed within 0.13 meV per atom in nine of ten, but about one magnetic run in fifty ended in another state."}, "notes": ["A learned potential took the relaxation's first steps, and DFT finished it. No distortion of lower symmetry was looked for, except any that an order of spins or orbitals brings, so the crystal may be unstable against one.", "The hull is built from a list of measured and predicted phases of these elements, in the same method. Most of those were relaxed by a learned potential and then loosely by DFT, which in a few left the potential's cell as it was.", "The energies of the metals with a U, and of O₂, F₂ and Cl₂, each have a shift that is fitted to measured formation enthalpies.", "A label such as Li1 counts that element's sites, in the structure's order.", "The formation energy is relative to bcc Li, Mn's fitted energy, Fe's fitted energy and O₂'s fitted energy.", "The relaxed crystal is itself among the listed phases, one from the Materials Project.", "In our tests on oxides, the gap in r²SCAN with a U missed measured ones by 0.5 eV on average, and was about as often too wide as too narrow.", "r²SCAN+U can choose the wrong magnetic order, or give one to a crystal that really has none."], "caution": "Some of these results are doubtful; see the notes after them.", "structure": {"cell": {"a": 10.353, "b": 5.839, "c": 5.858, "beta": 124.31}, "sites": [["Li", "2a", 0, 0, 0], ["Li", "2b", 0, 0.5, 0], ["Li", "4f", 0.25, 0.25, 0.5], ["Mn", "2c", 0, 0, 0.5], ["Fe", "2d", 0, 0.5, 0.5], ["Fe", "4e", 0.25, 0.25, 0], ["O", "4i", 0.2577, 0, 0.7735], ["O", "4i", 0.2603, 0, 0.2517], ["O", "8j", 0.0078, 0.2401, 0.7386]], "relaxed_in": "r²SCAN+U (U = 1.7 eV on Mn and 2.5 eV on Fe)", "before_relaxation": {"source": "a calculated one from the Materials Project", "space_group": "C2/m", "cell": {"a": 10.484, "b": 5.909, "c": 5.963, "beta": 124.6}, "sites": [["Li", "2a", 0, 0, 0], ["Li", "2b", 0, 0.5, 0], ["Li", "4f", 0.25, 0.25, 0.5], ["Mn", "2c", 0, 0, 0.5], ["Fe", "2d", 0, 0.5, 0.5], ["Fe", "4e", 0.25, 0.25, 0], ["O", "4i", 0.2584, 0, 0.7759], ["O", "4i", 0.2597, 0, 0.2495], ["O", "8j", 0.0083, 0.2427, 0.7391]]}}, "values": {"formation_energy_eV_per_atom": -1.972, "energy_above_hull_meV_per_atom": 33, "band_gap_eV": 1.17, "density_g_per_cm3": 4.29, "volume_Å3_per_atom": 9.14, "magnetic_order": "antiferromagnetic", "kind_of_order_is_decided_in_this_method": true, "net_moment_μB_per_formula_unit": 0.0, "dimensions_of_bonding": 3, "is_polar": false, "nearest_neighbours_Å": {"Mn–O": 1.95, "Fe–O": 2.0, "Li–O": 2.07}, "neighbours": {"Li1, Li2 and Li3": "6 O at 2.07 to 2.23 Å [LiO₆ octahedron, angles 83 to 97°]", "Mn": "6 O (4 at 1.95 and 2 at 2.21 Å) [MnO₆ octahedron, uneven bonds, angles 86 to 94°]", "Fe1 and Fe2": "6 O at 2.00 to 2.08 Å [FeO₆ octahedron, angles 83 to 97°]", "O1": "2 Fe at 2.00 Å, 3 Li (1 at 2.07 and 2 at 2.14 Å) and 1 Mn at 2.21 Å", "O2": "3 Fe (2 at 2.03 and 1 at 2.05 Å) and 3 Li (2 at 2.11 and 1 at 2.23 Å)", "O3": "1 Mn at 1.95 Å, 2 Fe at 2.03 and 2.08 Å and 3 Li (1 at 2.11, 1 at 2.19 and 1 at 2.21 Å)"}, "shortest_distances_of_other_pairs_Å": {"Li–Li": 2.92, "Mn–Fe": 2.92, "Fe–Fe": 2.92, "Li–Mn": 2.93, "Li–Fe": 2.93}, "lowest_mixture_of_other_formulas": [{"formula": "LiFeO2", "space_group": "I4_1/amd", "share_of_atoms": 0.75, "formation_energy_eV_per_atom": -1.949, "structure_is_from": "the Materials Project"}, {"formula": "LiMnO2", "space_group": "P2_1/c", "share_of_atoms": 0.25, "formation_energy_eV_per_atom": -2.177, "structure_is_by_analogy": true}], "energy_above_that_mixture_meV_per_atom": 33}, "notes_on_the_results": {"notes": ["Through their 6 O, Li1 and Li3 each share edges with 6 Li, 2 Mn and 4 Fe, and corners with 6 Fe. Through its 6 O, Li2 shares edges with 6 Li and 6 Fe, and corners with 6 Mn. Through its 6 O, Mn shares edges with 6 Li and 6 Fe, and corners with 6 Li. Through its 6 O, each Fe shares edges with 6 Li, 2 Mn and 4 Fe, and corners with 6 Li.", "The LiMnO₂ in the mixture lies 10 meV per atom below a measured form, which is in space group Pmmn (COD 4001898).", "Learned potentials relaxed some other structures of this formula and put them higher, and DFT didn't calculate them. The nearest is in space group P1, and is estimated to lie about 75 meV per atom higher.", "Occupations of the d shells' natural orbitals, out of 1 for each spin, with U = 2.5 eV on Fe and 1.7 eV on Mn: Mn, majority 1.00, 0.99 × 2, 0.97, 0.47 and minority 0.25, 0.16, 0.09, 0.07 × 2; Fe1, majority 1.00 × 3, 0.99 × 2 and minority 0.28, 0.26, 0.11, 0.09 × 2; Fe2, majority 1.00 × 3, 0.99 × 2 and minority 0.29, 0.26, 0.10, 0.09, 0.08.", "The electrons with a U may settle in several states, and this is the lowest that a search found in this cell.", "Whether the band gap is direct is left open, since the calculated cell, of 32 atoms, is nearly 8 copies of a smaller one, whose bands it folds together."]}, "run_times": {"relaxation_and_ground_state": ["r²SCAN+U single point, 11 runs (spin-polarised): from 11 s to 2.0 min (both of those: 16 atoms, 4×4×4 k-mesh) on 4 vCPUs, summing to 8.5 min.", "r²SCAN+U single point, 2 runs (32 atoms, 24 k-points, spin-polarised, light settings): 6 to 7 s each on 16 vCPUs (AMD EPYC).", "r²SCAN+U search for the lowest filling of the orbitals, 2 runs (16 atoms, 16 k-points, spin-polarised, light settings): 14 s to 1.7 min each on 4 vCPUs.", "r²SCAN+U search for the lowest filling of the orbitals (32 atoms, 15 k-points, spin-polarised, light settings): 4 s on 16 vCPUs (AMD EPYC).", "r²SCAN+U relaxation, 4 runs (16 atoms, spin-polarised): from 23 s (320 k-points, 2 steps) to 2.4 min (300 k-points, 13 steps) on 4 vCPUs, summing to 3.8 min.", "r²SCAN+U relaxation (32 atoms, 32 k-points, spin-polarised, 6 steps): 5 s on one H100 GPU.", "r²SCAN+U single point, 19 runs (spin-polarised, light settings): from 6 s (16 atoms, 5×5×5 k-mesh) to 23 s (32 atoms, 64 k-points) on 16 vCPUs, summing to 3.3 min.", "r²SCAN+U single point with band energies (32 atoms, 160 k-points, bands at 78 k-points, spin-polarised): 4 s on one H100 GPU.", "r²SCAN+U single point with band energies (32 atoms, 160 k-points, bands at 36 k-points, spin-polarised): 20 s on 16 vCPUs (AMD EPYC).", "Together these used 2.0 vCPU-hours and 9 s of an H100."]}}